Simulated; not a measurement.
{"material": "amorphous SiO₂/largely crystalline HfO₂ with an oxide layer of 50% Ca and 50% Mg", "family": "dipole layers between amorphous silica and largely crystalline hafnia", "design": {"dopant": "Mg", "codopant": "Ca", "share": 50}, "added_cations_1e14_per_cm2": {"Ca": 3.63, "Mg": 3.63}, "method": "Learned potentials made this structure. NEP89 quenched the two films, and PET-MAD relaxed them, and then, with every mass set to 25 u, melted the middle of the stack at 5000 K, held it at 3200 K for 4.5 ps, cooled it to 1400 K in 9 ps and then to 100 K, and relaxed it. r²SCAN at 500 eV (PAW, Γ point, dipole correction) then relaxed it for up to 12 steps, towards 0.12 eV/Å. Atoms tagged 0 stayed where the potentials put them, and those tagged 2 moved as one body. The undoped stacks' and crystalline oxides' values were calculated beforehand in the DFT code, with the same PAW files. A threshold shift is the vacuum step of a blank, which is the same stack with a layer of HfO₂, less this stack's.", "check_against_measurements": "This method missed its check: for six elements, differences between mean shifts were 0.32 V off, where 0.25 was allowed and predicting no change gives 0.44. That supports a large change's direction, and not its size. The other quantities are unchecked. No measured shift was compared for Ca.", "limits": "There is no silicon channel, gate metal or fixed charge, and the layer was put at the interface by hand. The potentials have no explicit long-range electrostatics. PET-MAD's energies favour large dipoles more than r²SCAN's do, so it probably exaggerates differences between layers. The slab's free faces can set its gap. The melt's height is fixed by an assumed volume for each oxide, which the added thickness mostly repeats.", "note": "This is one small glass. Its step scatters from glass to glass by 0.6 to 1.2 V, depending on the layer, so only the mean of many is a prediction. A state's shares are as the DFT code divides it among the atoms, and another division would give other shares.", "zero_of_the_shifts": "The blank only adds HfO₂ to HfO₂, which should shift nothing, yet its vacuum step lies 0.26 ± 0.05 V from that of the stack with no layer, for an unknown cause. So the zero of these shifts is unsure by about that much, and those from the blank were mostly more negative than the measured ones.", "threshold_shift_of_all_cells_V": {"mean": -0.598, "standard_error": 0.076, "cells": 128, "mean_from_the_stack_with_no_layer": -0.333}, "r2SCAN": {"vacuum_step_hafnia_less_silica_eV": -1.371, "slab_gap_eV": 4.195, "highest_filled_state_shares": {"Si": 0.04, "O": 0.96, "Hf": 0.0, "Mg": 0.0, "Ca": 0.0}, "lowest_empty_state_shares": {"Si": 0.0, "O": 0.49, "Hf": 0.5, "Mg": 0.0, "Ca": 0.0}, "threshold_shift_V": -0.047, "largest_force_left_eV_per_angstrom": 0.077, "dopants": {"Ca": {"effective_coordination_number": 4.63, "oxygen_bond_angstrom": 2.349, "share_of_its_oxygens_on_Si": 0.45, "share_of_its_oxygens_on_Hf": 0.7}, "Mg": {"effective_coordination_number": 4.12, "oxygen_bond_angstrom": 2.007, "share_of_its_oxygens_on_Si": 0.75, "share_of_its_oxygens_on_Hf": 0.33}}, "Si_O_Si_bridges": 43, "oxygens_on_one_Si": 11, "O_O_bonds": 0}, "structure_from_the_learned_potentials": {"cell_angstrom": [10.5, 10.5, 28.0], "elements": "Si O O Si Si Si Si O O Si Si O Si O O O O O O Si O O Si O O O O Si O Si O Si O O O O O O Si O O O Si O Si O Si Si O Si O Si Si O O Si O O O O O O O Si O Si O O O O O O O O O Hf Hf Hf O O O Hf O Hf O Hf O Hf Hf Hf O O O Hf O O Hf Hf O O Hf Hf O O O Hf O O Hf O O Hf O O O O O Hf Hf O O Hf O O Hf O O Hf Hf O O O O O O O O O O O Hf O O O Mg O Ca O Mg O Ca O Ca O Mg Mg O Ca O O", "tags": "0001100000110101011101100110010111110111010011111000110111100100101010101212122222122221221121121121212111221112112121221122122221112112112111221111111111111111", "positions_angstrom": [[0.76, 0.581, 5.726], [4.452, 4.374, 7.892], [8.65, 3.185, 6.615], [3.234, 3.485, 11.842], [8.753, 5.398, 9.823], [4.683, 7.5, 6.425], [5.706, 1.906, 5.818], [0.191, 9.733, 6.432], [2.17, 0.05, 5.073], [8.631, 1.666, 6.026], [5.471, 7.107, 11.444], [4.842, 6.917, 9.94], [9.533, 9.768, 7.575], [7.16, 4.097, 13.529], [4.379, 6.017, 5.812], [0.836, 5.457, 14.758], [1.183, 1.844, 6.651], [0.719, 0.276, 11.28], [7.072, 7.535, 11.734], [7.525, 0.1, 12.134], [5.341, 3.475, 5.554], [5.335, 10.227, 9.505], [7.51, 7.902, 13.279], [3.704, 10.429, 7.328], [3.813, 7.754, 7.781], [3.472, 0.244, 11.858], [10.048, 5.925, 10.792], [9.352, 4.511, 7.219], [2.787, 3.875, 5.915], [2.08, 5.718, 13.708], [4.206, 8.718, 5.435], [8.241, 2.878, 13.597], [10.247, 9.92, 9.0], [8.874, 7.027, 13.576], [5.785, 4.987, 15.939], [7.835, 9.551, 13.406], [7.197, 1.58, 5.276], [4.711, 8.44, 11.952], [3.566, 3.455, 8.966], [3.623, 4.203, 10.417], [8.646, 0.603, 7.268], [2.321, 4.251, 12.972], [1.56, 3.396, 6.862], [2.054, 3.38, 8.408], [3.459, 7.627, 9.372], [5.267, 5.726, 12.217], [0.889, 6.927, 10.978], [1.984, 0.885, 12.025], [3.271, 9.079, 10.033], [7.62, 7.162, 7.574], [9.89, 1.242, 5.033], [4.726, 0.668, 8.358], [4.521, 9.785, 10.97], [1.635, 0.983, 13.63], [8.622, 8.436, 7.571], [10.157, 9.804, 10.593], [7.783, 6.58, 9.142], [4.007, 1.907, 9.209], [4.617, 2.969, 12.48], [9.582, 4.357, 8.815], [0.354, 4.46, 6.583], [0.104, 8.332, 11.046], [4.675, 0.869, 5.098], [4.265, 4.461, 6.267], [8.639, 10.23, 11.027], [3.661, 10.243, 5.703], [2.033, 6.844, 9.792], [8.454, 5.859, 6.99], [7.821, 4.677, 10.906], [5.608, 1.663, 7.435], [5.952, 0.029, 11.811], [6.298, 7.531, 6.687], [9.09, 3.89, 17.995], [6.548, 1.614, 22.965], [8.663, 2.2, 15.004], [5.11, 1.612, 21.439], [5.712, 1.554, 17.23], [10.365, 5.108, 21.435], [6.222, 10.361, 21.152], [8.992, 5.106, 22.903], [3.696, 6.868, 20.96], [10.36, 1.612, 21.436], [9.022, 5.645, 16.24], [5.107, 8.614, 21.445], [3.694, 10.366, 20.957], [7.695, 10.361, 22.537], [8.954, 3.352, 20.952], [1.155, 7.273, 18.907], [7.698, 6.86, 22.538], [7.698, 3.357, 22.535], [4.81, 10.284, 17.349], [0.85, 2.996, 16.653], [3.736, 8.618, 22.917], [9.89, 7.357, 15.398], [4.194, 7.074, 16.982], [8.948, 6.862, 20.953], [3.525, 10.275, 18.806], [8.283, 2.533, 19.038], [1.296, 8.613, 22.964], [0.639, 6.938, 17.038], [2.445, 6.862, 22.542], [7.28, 5.058, 17.144], [6.231, 3.36, 21.144], [6.692, 3.267, 18.028], [9.584, 3.53, 12.983], [3.563, 3.375, 18.753], [0.981, 3.36, 21.144], [6.553, 5.108, 22.965], [1.76, 10.06, 15.164], [7.652, 1.632, 12.673], [2.845, 8.321, 18.993], [2.447, 3.36, 22.538], [2.448, 4.814, 17.787], [10.274, 8.542, 19.317], [0.974, 6.862, 21.151], [5.391, 8.758, 19.393], [0.972, 10.363, 21.151], [0.79, 1.326, 17.697], [2.443, 10.363, 22.541], [8.988, 8.612, 22.908], [8.656, 8.79, 16.139], [8.369, 0.31, 15.842], [3.738, 1.613, 22.914], [3.703, 3.359, 20.956], [4.72, 6.982, 18.79], [6.223, 6.863, 21.154], [1.301, 5.11, 22.964], [10.359, 8.613, 21.437], [5.114, 5.11, 21.44], [2.067, 10.285, 17.226], [0.282, 5.407, 19.232], [10.434, 0.505, 16.004], [8.944, 10.363, 20.95], [6.784, 6.639, 18.206], [4.785, 4.996, 19.318], [6.548, 8.611, 22.967], [10.075, 1.586, 19.249], [6.388, 0.72, 15.458], [1.296, 1.616, 22.966], [7.843, 0.896, 17.724], [0.302, 4.853, 17.277], [2.391, 1.66, 18.911], [3.742, 5.111, 22.909], [8.988, 1.607, 22.91], [6.163, 4.046, 11.791], [3.471, 5.98, 14.482], [0.665, 2.975, 14.352], [1.575, 6.625, 12.423], [5.561, 5.641, 14.137], [3.621, 9.958, 14.712], [5.058, 8.672, 15.69], [4.214, 2.84, 16.928], [7.947, 8.449, 18.978], [0.844, 8.457, 14.646], [8.893, 5.286, 12.531], [3.804, 5.278, 16.312], [6.384, 7.459, 14.318], [4.88, 1.016, 13.648], [4.956, 1.579, 19.257], [2.136, 2.367, 11.438]]}, "structure_after_r2SCAN": {"cell_angstrom": [10.5, 10.5, 28.0], "elements": "Si O O Si Si Si Si O O Si Si O Si O O O O O O Si O O Si O O O O Si O Si O Si O O O O O O Si O O O Si O Si O Si Si O Si O Si Si O O Si O O O O O O O Si O Si O O O O O O O O O Hf Hf Hf O O O Hf O Hf O Hf O Hf Hf Hf O O O Hf O O Hf Hf O O Hf Hf O O O Hf O O Hf O O Hf O O O O O Hf Hf O O Hf O O Hf O O Hf Hf O O O O O O O O O O O Hf O O O Mg O Ca O Mg O Ca O Ca O Mg Mg O Ca O O", "tags": "0001100000110101011101100110010111110111010011111000110111100100101010101212122222122221221121121121212111221112112121221122122221112112112111221111111111111111", "positions_angstrom": [[0.76, 0.581, 5.726], [4.452, 4.374, 7.892], [8.65, 3.185, 6.615], [3.317, 3.536, 11.836], [8.804, 5.432, 9.813], [4.683, 7.5, 6.425], [5.706, 1.906, 5.818], [0.191, 9.733, 6.432], [2.17, 0.05, 5.073], [8.631, 1.666, 6.026], [5.591, 7.164, 11.415], [4.932, 6.974, 9.923], [9.533, 9.768, 7.575], [7.305, 4.133, 13.526], [4.379, 6.017, 5.812], [0.969, 5.548, 14.759], [1.183, 1.844, 6.651], [0.82, 0.33, 11.239], [7.192, 7.604, 11.693], [7.632, 0.168, 12.078], [5.341, 3.475, 5.554], [5.385, 10.242, 9.487], [7.65, 7.99, 13.227], [3.704, 10.429, 7.328], [3.813, 7.754, 7.781], [3.569, 0.29, 11.851], [10.117, 5.989, 10.739], [9.352, 4.511, 7.219], [2.787, 3.875, 5.915], [2.201, 5.784, 13.694], [4.206, 8.718, 5.435], [8.407, 2.933, 13.498], [10.306, 9.918, 8.97], [9.02, 7.129, 13.532], [5.969, 5.148, 15.928], [7.963, 9.634, 13.351], [7.197, 1.58, 5.276], [4.821, 8.482, 11.945], [3.568, 3.457, 8.964], [3.654, 4.239, 10.396], [8.646, 0.603, 7.268], [2.444, 4.304, 12.989], [1.56, 3.396, 6.862], [2.054, 3.38, 8.408], [3.522, 7.651, 9.38], [5.403, 5.785, 12.195], [0.963, 6.968, 10.96], [2.078, 0.924, 12.013], [3.333, 9.097, 10.056], [7.62, 7.162, 7.574], [9.89, 1.242, 5.033], [4.726, 0.668, 8.358], [4.6, 9.816, 10.964], [1.73, 1.022, 13.617], [8.622, 8.436, 7.571], [10.257, 9.846, 10.566], [7.798, 6.589, 9.139], [4.004, 1.906, 9.208], [4.713, 3.028, 12.45], [9.582, 4.357, 8.815], [0.354, 4.46, 6.583], [0.203, 8.385, 11.052], [4.675, 0.869, 5.098], [4.265, 4.461, 6.267], [8.741, 10.28, 10.975], [3.661, 10.243, 5.703], [2.101, 6.867, 9.779], [8.454, 5.859, 6.99], [7.907, 4.726, 10.926], [5.608, 1.663, 7.435], [6.058, 0.084, 11.774], [6.298, 7.531, 6.687], [9.282, 4.063, 17.981], [6.772, 1.787, 22.929], [8.927, 2.222, 14.859], [5.334, 1.786, 21.403], [5.939, 1.712, 17.194], [10.589, 5.282, 21.399], [6.446, 10.535, 21.116], [9.217, 5.28, 22.867], [3.92, 7.042, 20.924], [10.584, 1.786, 21.4], [9.189, 5.778, 16.206], [5.331, 8.788, 21.409], [3.918, 10.539, 20.921], [7.919, 10.535, 22.501], [9.178, 3.526, 20.916], [1.351, 7.426, 18.867], [7.922, 7.034, 22.501], [7.922, 3.531, 22.499], [5.035, 10.446, 17.317], [1.046, 3.135, 16.626], [3.961, 8.791, 22.881], [10.062, 7.459, 15.348], [4.392, 7.243, 16.938], [9.172, 7.036, 20.916], [3.756, 10.426, 18.775], [8.491, 2.698, 19.019], [1.52, 8.786, 22.928], [0.803, 7.076, 17.011], [2.669, 7.036, 22.506], [7.458, 5.222, 17.131], [6.455, 3.534, 21.108], [6.9, 3.424, 18.004], [9.734, 3.622, 12.89], [3.794, 3.531, 18.72], [1.206, 3.534, 21.108], [6.778, 5.282, 22.929], [1.948, 10.151, 15.172], [7.772, 1.717, 12.569], [3.053, 8.468, 18.949], [2.671, 3.534, 22.502], [2.653, 4.958, 17.771], [10.492, 8.709, 19.277], [1.198, 7.036, 21.115], [5.585, 8.93, 19.354], [1.196, 10.537, 21.115], [1.021, 1.48, 17.684], [2.667, 10.537, 22.505], [9.213, 8.786, 22.871], [8.828, 8.903, 16.09], [8.581, 0.423, 15.83], [3.962, 1.786, 22.877], [3.927, 3.532, 20.92], [4.914, 7.15, 18.749], [6.447, 7.037, 21.118], [1.525, 5.283, 22.928], [10.583, 8.787, 21.401], [5.338, 5.283, 21.404], [2.295, 10.434, 17.217], [0.495, 5.562, 19.205], [10.632, 0.612, 16.037], [9.168, 10.537, 20.914], [6.982, 6.827, 18.165], [5.012, 5.167, 19.279], [6.773, 8.785, 22.931], [10.287, 1.762, 19.215], [6.608, 0.876, 15.418], [1.52, 1.789, 22.93], [8.056, 1.058, 17.688], [0.49, 4.991, 17.247], [2.616, 1.832, 18.891], [3.966, 5.285, 22.873], [9.212, 1.781, 22.874], [6.273, 4.087, 11.797], [3.599, 6.073, 14.443], [0.765, 3.037, 14.331], [1.651, 6.649, 12.4], [5.693, 5.749, 14.117], [3.808, 10.076, 14.719], [5.316, 8.84, 15.682], [4.431, 2.984, 16.894], [8.163, 8.616, 18.943], [1.052, 8.541, 14.645], [9.009, 5.371, 12.51], [3.973, 5.447, 16.285], [6.527, 7.556, 14.271], [5.045, 1.1, 13.615], [5.188, 1.738, 19.224], [2.213, 2.418, 11.457]]}, "run_times": ["melt and quench of 2 cells with the learned potential PET-MAD, 64 runs (160 atoms): 2,110 to 10,808 s each on 4 vCPUs (AMD EPYC, Intel Xeon).", "r²SCAN relaxation, 128 runs (160 atoms): 82 to 822 s each on 16 vCPUs (AMD EPYC, Intel Xeon).", "HSE06 single point, 4 runs (160 atoms): 378 to 899 s each on 16 vCPUs (AMD EPYC, Intel Xeon)."]}